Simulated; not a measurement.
{"material": "HfRuP", "structure_type": "space group P-62m", "space_group": "P-62m (189)", "method": "Plane-wave PAW DFT, on a perfect, fully ordered crystal. r²SCAN, PBEsol and RPBE each relaxed it at 0 K within its space group, and searched its primitive cell for a lower electronic or magnetic state. Each keeps its own lattice. The main method is r²SCAN, whose lattice and moments any further method takes, with no such search. Spin–orbit coupling is left out unless it's named. Each film or square line is a flawless single crystal at 295 K, with the bulk's bands, and with walls that are assumed to scatter every electron diffusely. Grain boundaries, liners, surface states and confinement are left out, so the narrowest widths only show that model's limit. It's solved in the relaxation-time approximation, in which each state takes the transport time of the nearest patch of the Fermi surface in the bulk's full Boltzmann solution for scattering by phonons. A mean is over 192 evenly spread orientations, as for long grains in series.", "lab_check": "This model passed its lab check on elemental metals' films. With diffuse faces the main method differed from 16 measured rises in resistivity of thin single-crystal films, of 6 elemental metals and nearly all from one laboratory, by 39% on average (12 too low), where our limit for passing is 50%, and gave about half of the one magnet's. It differed from 12 less certain values by a factor of 1.5 on average. An earlier study of this model missed a stricter limit on more films. Lines are unchecked. No compound has a firm check.", "conventional_cell_by_method": {"r²SCAN": {"a_A": 6.3974, "c_A": 3.7801}, "PBEsol": {"a_A": 6.369, "c_A": 3.7532}, "RPBE": {"a_A": 6.4702, "c_A": 3.8105}}, "primitive_cell_in_r²SCAN": {"vectors_A": [[6.3974, 0.0, 0.0], [-3.1987, 5.5403, 0.0], [0.0, 0.0, 3.7801]], "fractional_sites": [["Hf", 0.4164, 0.0, 0.0], ["Hf", 0.0, 0.4164, 0.0], ["Hf", 0.5836, 0.5836, 0.0], ["Ru", 0.7536, 0.0, 0.5], ["Ru", 0.0, 0.7536, 0.5], ["Ru", 0.2464, 0.2464, 0.5], ["P", 0.0, 0.0, 0.0], ["P", 0.3333, 0.6667, 0.5], ["P", 0.6667, 0.3333, 0.5]]}, "doubts": ["Some of these results are doubtful; see the notes after them."], "largest_difference_from_a_fuller_solution_on_the_Cartesian_axes_at_5_to_20_nm_percent": {"PBEsol": 1.6, "RPBE": 4.4}, "widths_nm": [2, 3, 4, 5, 7, 10, 15, 20, 30, 50], "mean_resistivity_uohm_cm": {"PBEsol": {"bulk": 308.0, "film": [383.0, 357.0, 344.0, 336.0, 328.0, 322.0, 317.0, 315.0, 312.0, 311.0], "line": [452.0, 403.0, 378.0, 364.0, 347.0, 335.0, 326.0, 321.0, 317.0, 313.0]}, "RPBE": {"bulk": 499.0, "film": [580.0, 552.0, 538.0, 529.0, 520.0, 514.0, 508.0, 506.0, 503.0, 502.0], "line": [656.0, 602.0, 575.0, 559.0, 541.0, 528.0, 518.0, 513.0, 508.0, 504.0]}}, "least_and_most_of_the_orientations_tried_in_PBEsol_uohm_cm": {"film": {"5 nm": [80.8, 476.0], "10 nm": [79.2, 448.0], "20 nm": [78.4, 436.0]}, "line": {"5 nm": [83.9, 504.0], "10 nm": [80.7, 463.0], "20 nm": [79.1, 443.0]}}, "by_top_face_in_PBEsol_uohm_cm": {"(0001), with the current along [11-20]": {"film": {"5 nm": 476.0, "10 nm": 448.0, "20 nm": 436.0}, "line": {"5 nm": 503.0, "10 nm": 462.0, "20 nm": 442.0}}, "(0001), with the current at right angles to [11-20]": {"film": {"5 nm": 476.0, "10 nm": 448.0, "20 nm": 436.0}, "line": {"5 nm": 502.0, "10 nm": 462.0, "20 nm": 442.0}}, "(10-10), with the current along [0001]": {"film": {"5 nm": 80.8, "10 nm": 79.2, "20 nm": 78.4}, "line": {"5 nm": 83.9, "10 nm": 80.7, "20 nm": 79.1}}, "(10-10), with the current at right angles to [0001]": {"film": {"5 nm": 452.0, "10 nm": 437.0, "20 nm": 430.0}, "line": {"5 nm": 503.0, "10 nm": 462.0, "20 nm": 442.0}}, "(11-20), with the current along [0001]": {"film": {"5 nm": 80.8, "10 nm": 79.2, "20 nm": 78.4}, "line": {"5 nm": 83.9, "10 nm": 80.7, "20 nm": 79.1}}, "(11-20), with the current at right angles to [0001]": {"film": {"5 nm": 451.0, "10 nm": 437.0, "20 nm": 430.0}, "line": {"5 nm": 502.0, "10 nm": 461.0, "20 nm": 442.0}}, "(10-11), with the current along [-12-10]": {"film": {"5 nm": 469.0, "10 nm": 445.0, "20 nm": 434.0}, "line": {"5 nm": 504.0, "10 nm": 462.0, "20 nm": 443.0}}, "(10-11), with the current at right angles to [-12-10]": {"film": {"5 nm": 349.0, "10 nm": 331.0, "20 nm": 322.0}, "line": {"5 nm": 368.0, "10 nm": 340.0, "20 nm": 327.0}}}, "no_result": {"r²SCAN": "Its harmonic phonons have imaginary modes, of up to 4.7i meV, beside which the resistivity has no converged value. With any such modes left out, the bulk's mean came to 360 µΩ cm at 295 K, which may be far off.", "r²SCAN with spin–orbit coupling": "Its harmonic phonons have imaginary modes, of up to 4.3i meV, beside which the resistivity has no converged value. With any such modes left out, the bulk's mean came to 363 µΩ cm at 295 K, which may be far off."}, "mean_resistivity_of_a_10_nm_line": {"range_across_methods_as_percent_of_their_mean": 45.0, "over_copper's_in_the_same_functional": {"PBEsol": 41.7, "RPBE": 60.9}}, "mean_resistivity_of_a_5_nm_line": {"range_across_methods_as_percent_of_their_mean": 42.0, "over_copper's_in_the_same_functional": {"PBEsol": 25.3, "RPBE": 36.2}}, "notes_on_the_results": {"doubts": ["In r²SCAN, RPBE and r²SCAN with spin–orbit coupling the program warned that its phonons hadn't converged with their meshes.", "Its lattice has imaginary harmonic phonons at 295 K in r²SCAN and r²SCAN with spin–orbit coupling, of up to 4.7i meV. Whether the real crystal keeps this structure wasn't calculated.", "By 295 K its mean free path is as short as 0.58 nm, or a few atomic spacings, where the Boltzmann equation is unreliable."]}, "run_times": ["r²SCAN relaxation of the crystal, with a search for lower electronic states, in the DFT code (9 atoms): 320 s on 32 vCPUs (Intel Xeon).", "PBEsol relaxation of the crystal, with a search for lower electronic states, in the DFT code (9 atoms): 88 s on 32 vCPUs (Intel Xeon).", "RPBE relaxation of the crystal, with a search for lower electronic states, in the DFT code (9 atoms): 98 s on 32 vCPUs (AMD EPYC 9755).", "r²SCAN phonons and phonon-limited resistivity, in the DFT code (9 atoms): 2,292 s on 32 vCPUs (AMD EPYC).", "PBEsol phonons and phonon-limited resistivity, in the DFT code (9 atoms): 1,854 s on 32 vCPUs (Intel Xeon).", "RPBE phonons and phonon-limited resistivity, in the DFT code (9 atoms): 3,407 s on 32 vCPUs (AMD EPYC 9755).", "r²SCAN with spin–orbit coupling phonons and phonon-limited resistivity, in the DFT code (9 atoms): 18,925 s on 32 vCPUs (AMD EPYC)."]}